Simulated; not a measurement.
{"material": "amorphous SiO₂/largely crystalline HfO₂ with an oxide layer of 50% Nd and 50% Sc, at 3.6×10¹⁴ cations/cm²", "family": "thinner and thicker dipole layers between amorphous silica and largely crystalline hafnia", "design": {"dopant": "Sc", "codopant": "Nd", "share": 50, "cations": 4}, "added_cations_1e14_per_cm2": {"Nd": 1.81, "Sc": 1.81}, "method": "Learned potentials made this structure. NEP89 quenched the two films, and PET-MAD relaxed them, and then, with every mass set to 25 u, melted the middle of the stack at 5000 K, held it at 3200 K for 4.5 ps, cooled it to 1400 K in 9 ps and then to 100 K, and relaxed it. r²SCAN in our DFT code at 500 eV (PAW, Γ point, dipole correction) then relaxed it for up to 12 steps, towards 0.12 eV/Å. Atoms tagged 0 stayed where the potentials put them, and those tagged 2 moved as one body. The undoped stacks' and crystalline oxides' values were calculated beforehand in our DFT code, with the same PAW files. A threshold shift is the vacuum step of a blank, which is the same stack with a layer of HfO₂, less this stack's. The learned potential is poor for open 4f shells, so it melted La in place of Nd, and only the DFT relaxation tells the two apart. There Nd is trivalent, with its 4f electrons held in the core, so their levels are left out of the gap. The blank's layer has as many cations as this one. What HSE06 adds to the blank is taken from a blank with eight. No cell was tested for whether bonds still join the silica to the hafnia.", "check_against_measurements": "At this dose the method failed its check. With La, Al and Y, mean shifts from the blank were 0.165 V off, where predicting no shift gives 0.166, though the three came out in the measured order. From the stack with no layer, which wasn't the check's zero, they were 0.05 V off. The measured values were interpolated or scaled from other doses, and the other elements and quantities are unchecked at this one. No measured shift was compared for Nd. Measured with Sc alone, in other stacks: −0.05 V for a whole film of its oxide, with fixed charge taken out (Adachi et al., ECS Transactions 11(4), 157, 2007).", "limits": "There is no silicon channel, gate metal or fixed charge, and the layer was put at the interface by hand. The potentials have no explicit long-range electrostatics. PET-MAD's energies favour large dipoles more than r²SCAN's do, so it probably exaggerates differences between layers. The slab's free faces can set its gap. The melt's height is fixed by an assumed volume for each oxide, which the added thickness mostly repeats.", "note": "This is one small glass. Its step scatters from glass to glass by 0.6 to 1.2 V, depending on the layer, so only the mean of many is a prediction. A state's shares are as our DFT code divides it among the atoms, and another division would give other shares.", "caution": "Some of these results are doubtful; see the notes after them.", "zero_of_the_shifts": "The blank only adds HfO₂ to HfO₂, which should shift nothing, yet its vacuum step lies 0.21 ± 0.05 V from that of the stack with no layer, for an unknown cause. So the zero of these shifts is unsure by about that much, and those from the blank were mostly more negative than the measured ones.", "threshold_shift_of_all_cells_V": {"mean": -0.239, "standard_error": 0.07, "cells": 127, "mean_from_the_stack_with_no_layer": -0.028}, "r2SCAN": {"vacuum_step_hafnia_less_silica_eV": -0.312, "slab_gap_eV": 4.451, "highest_filled_state_shares": {"O": 0.95, "Si": 0.0, "Hf": 0.05, "Sc": 0.0, "Nd": 0.0}, "lowest_empty_state_shares": {"O": 0.66, "Si": 0.25, "Hf": 0.07, "Sc": 0.01, "Nd": 0.01}, "threshold_shift_V": -1.135, "largest_force_left_eV_per_angstrom": 0.076, "dopants": {"Nd": {"effective_coordination_number": 5.9, "oxygen_bond_angstrom": 2.449, "share_of_its_oxygens_on_Si": 0.33, "share_of_its_oxygens_on_Hf": 0.75}, "Sc": {"effective_coordination_number": 5.21, "oxygen_bond_angstrom": 2.086, "share_of_its_oxygens_on_Si": 0.45, "share_of_its_oxygens_on_Hf": 0.64}}, "Si_O_Si_bridges": 44, "oxygens_on_one_Si": 7, "O_O_bonds": 0}, "structure_from_the_learned_potentials": {"cell_angstrom": [10.5, 10.5, 27.0], "elements": "O Si O O O O Si O O O Si O O Si O O Si Si Si O O Si O O O Si Si O Si O O O Si O O Si Si O O Si O Si O Si O O O O Si Si O O Si O O Si O O Si O O O O O O O Si O O O Si O O O Hf O O O O O Hf O O Hf O O Hf O O O Hf O O O Hf O O O Hf O Hf O O O O O O O O O O O Hf O O Hf Hf Hf O O Hf O O Hf Hf Hf Hf Hf Hf Hf O O O Hf Hf Hf O O O O O O Hf O O O Sc O Nd O O O Nd Sc", "tags": "0100100010110011011101001011001101001001100010000001001000010111011011111122122211121122122121122121112221121222221121222221212221111111211112121111111111", "positions_angstrom": [[7.891, 5.193, 6.148], [9.333, 1.758, 10.313], [6.822, 0.282, 7.878], [1.609, 0.13, 7.829], [1.717, 1.834, 10.114], [0.536, 1.276, 5.707], [8.693, 3.921, 6.813], [8.406, 7.182, 7.85], [3.234, 6.707, 12.916], [0.491, 7.145, 7.742], [8.793, 4.491, 9.943], [7.84, 1.834, 9.665], [2.058, 3.404, 5.199], [9.74, 7.282, 8.788], [9.66, 5.994, 10.028], [6.983, 8.993, 9.861], [4.563, 2.6, 8.087], [2.464, 5.995, 11.678], [2.558, 3.433, 13.205], [7.302, 4.721, 10.423], [5.439, 8.671, 7.582], [10.08, 7.188, 11.267], [3.94, 5.146, 5.06], [1.858, 6.798, 5.469], [2.829, 5.84, 10.08], [4.308, 0.776, 5.758], [6.07, 5.732, 10.788], [1.127, 7.024, 11.654], [6.03, 9.64, 8.732], [7.02, 7.79, 5.676], [7.398, 9.388, 12.585], [3.109, 0.074, 11.207], [7.302, 1.797, 8.144], [9.922, 8.298, 10.032], [4.41, 7.724, 5.314], [0.564, 7.515, 6.146], [6.659, 8.594, 11.431], [9.622, 7.086, 5.518], [4.414, 2.258, 5.01], [3.164, 1.696, 10.807], [9.451, 0.808, 11.558], [1.221, 1.483, 8.631], [6.127, 2.892, 8.185], [3.434, 6.524, 5.796], [5.127, 5.129, 11.905], [3.928, 3.719, 7.133], [5.436, 10.142, 5.401], [4.317, 1.161, 7.35], [8.194, 6.815, 6.269], [3.628, 3.622, 5.544], [8.135, 2.38, 6.86], [1.961, 4.554, 12.177], [0.884, 2.815, 6.128], [3.536, 6.479, 7.406], [10.137, 1.344, 8.948], [1.424, 10.497, 6.207], [8.848, 4.271, 8.373], [2.868, 0.084, 5.47], [5.616, 8.594, 5.965], [9.615, 3.362, 10.714], [0.703, 9.109, 5.888], [6.926, 6.992, 11.383], [3.374, 2.411, 12.228], [4.858, 10.34, 9.54], [10.112, 3.799, 6.039], [4.076, 2.411, 9.64], [3.77, 6.694, 9.044], [1.507, 2.741, 7.644], [5.292, 6.229, 9.421], [9.256, 7.254, 12.59], [4.016, 9.417, 10.559], [3.436, 8.215, 9.619], [6.732, 1.036, 14.057], [9.049, 2.326, 14.039], [10.092, 0.609, 20.461], [8.345, 9.993, 20.174], [10.098, 1.216, 18.225], [6.593, 9.671, 21.986], [8.344, 7.269, 19.982], [8.34, 2.02, 19.974], [10.327, 3.551, 14.994], [4.58, 5.941, 16.065], [8.794, 3.398, 16.429], [4.842, 8.524, 21.563], [1.673, 6.227, 15.975], [3.281, 8.347, 17.799], [1.341, 8.525, 21.567], [1.341, 4.747, 20.176], [9.922, 9.727, 14.475], [4.842, 9.994, 20.171], [8.341, 3.27, 21.56], [1.365, 2.742, 13.991], [8.343, 4.744, 20.174], [6.284, 7.189, 14.052], [8.222, 7.294, 17.71], [3.093, 1.978, 21.93], [3.097, 7.229, 21.939], [10.089, 6.322, 18.286], [6.592, 5.858, 20.465], [6.323, 2.776, 16.802], [9.983, 10.197, 16.423], [3.261, 9.027, 14.842], [4.84, 4.746, 20.175], [6.589, 7.23, 21.934], [6.591, 1.978, 21.928], [1.041, 8.709, 16.547], [1.334, 0.782, 16.353], [4.838, 7.271, 19.979], [6.624, 0.829, 18.432], [4.84, 2.02, 19.974], [10.088, 1.977, 21.933], [1.341, 9.995, 20.174], [3.092, 0.609, 20.459], [1.339, 7.273, 19.984], [3.514, 4.14, 14.368], [8.185, 2.016, 17.793], [8.343, 8.523, 21.565], [8.123, 6.234, 14.077], [3.091, 9.671, 21.987], [1.338, 2.022, 19.977], [4.84, 3.27, 21.56], [10.094, 9.67, 21.99], [10.089, 7.228, 21.942], [1.387, 7.129, 17.797], [10.091, 5.86, 20.468], [1.521, 2.111, 17.846], [1.34, 3.273, 21.562], [6.594, 0.607, 20.459], [3.091, 5.861, 20.467], [7.285, 2.705, 14.968], [9.143, 9.003, 17.713], [4.626, 0.385, 16.303], [8.298, 0.804, 16.244], [2.992, 4.724, 16.373], [4.958, 7.07, 17.723], [4.921, 1.699, 17.76], [6.591, 4.419, 21.988], [6.304, 8.269, 16.968], [6.614, 6.067, 18.383], [1.094, 3.671, 16.671], [2.989, 5.829, 18.259], [10.091, 4.418, 21.99], [2.873, 9.882, 16.593], [3.09, 4.419, 21.99], [3.033, 0.722, 18.352], [3.425, 3.109, 17.523], [8.677, 0.386, 13.305], [9.897, 5.194, 14.134], [1.347, 7.833, 14.251], [8.564, 6.892, 15.814], [6.902, 4.558, 14.203], [5.032, 8.822, 11.68], [5.798, 9.406, 14.726], [4.976, 5.7, 13.844]]}, "structure_after_r2SCAN": {"cell_angstrom": [10.5, 10.5, 27.0], "elements": "O Si O O O O Si O O O Si O O Si O O Si Si Si O O Si O O O Si Si O Si O O O Si O O Si Si O O Si O Si O Si O O O O Si Si O O Si O O Si O O Si O O O O O O O Si O O O Si O O O Hf O O O O O Hf O O Hf O O Hf O O O Hf O O O Hf O O O Hf O Hf O O O O O O O O O O O Hf O O Hf Hf Hf O O Hf O O Hf Hf Hf Hf Hf Hf Hf O O O Hf Hf Hf O O O O O O Hf O O O Sc O Nd O O O Nd Sc", "tags": "0100100010110011011101001011001101001001100010000001001000010111011011111122122211121122122121122121112221121222221121222221212221111111211112121111111111", "positions_angstrom": [[7.891, 5.193, 6.148], [9.338, 1.75, 10.283], [6.822, 0.282, 7.878], [1.609, 0.13, 7.829], [1.701, 1.82, 10.114], [0.536, 1.276, 5.707], [8.693, 3.921, 6.813], [8.406, 7.182, 7.85], [3.148, 6.694, 12.839], [0.491, 7.145, 7.742], [8.782, 4.478, 9.943], [7.835, 1.841, 9.66], [2.058, 3.404, 5.199], [9.74, 7.282, 8.788], [9.614, 6.015, 10.026], [6.966, 8.939, 9.843], [4.563, 2.6, 8.087], [2.443, 5.966, 11.585], [2.471, 3.398, 13.074], [7.281, 4.682, 10.408], [5.439, 8.671, 7.582], [10.07, 7.24, 11.225], [3.94, 5.146, 5.06], [1.858, 6.798, 5.469], [2.822, 5.841, 9.994], [4.308, 0.776, 5.758], [6.043, 5.699, 10.732], [1.107, 7.001, 11.558], [6.03, 9.64, 8.732], [7.02, 7.79, 5.676], [7.315, 9.361, 12.547], [3.08, 0.042, 11.153], [7.302, 1.797, 8.144], [9.933, 8.332, 9.984], [4.41, 7.724, 5.314], [0.564, 7.515, 6.146], [6.618, 8.532, 11.401], [9.622, 7.086, 5.518], [4.414, 2.258, 5.01], [3.156, 1.665, 10.781], [9.467, 0.736, 11.468], [1.221, 1.483, 8.631], [6.127, 2.892, 8.185], [3.434, 6.524, 5.796], [4.999, 5.132, 11.759], [3.928, 3.719, 7.133], [5.436, 10.142, 5.401], [4.317, 1.161, 7.35], [8.194, 6.815, 6.269], [3.628, 3.622, 5.544], [8.135, 2.38, 6.86], [1.936, 4.506, 12.002], [0.884, 2.815, 6.128], [3.536, 6.479, 7.406], [10.128, 1.371, 8.9], [1.424, 10.497, 6.207], [8.848, 4.271, 8.373], [2.868, 0.084, 5.47], [5.616, 8.594, 5.965], [9.619, 3.35, 10.697], [0.703, 9.109, 5.888], [6.944, 6.928, 11.377], [3.374, 2.36, 12.202], [4.872, 10.344, 9.547], [10.112, 3.799, 6.039], [4.057, 2.4, 9.623], [3.784, 6.702, 9.012], [1.507, 2.741, 7.644], [5.322, 6.27, 9.364], [9.28, 7.442, 12.544], [3.992, 9.396, 10.511], [3.418, 8.227, 9.543], [6.545, 1.076, 13.796], [8.876, 2.368, 13.745], [9.939, 0.621, 20.148], [8.191, 10.005, 19.861], [9.951, 1.211, 17.911], [6.439, 9.683, 21.673], [8.19, 7.281, 19.669], [8.187, 2.031, 19.662], [10.154, 3.577, 14.703], [4.423, 5.956, 15.831], [8.638, 3.394, 16.127], [4.688, 8.535, 21.25], [1.496, 6.253, 15.688], [3.138, 8.37, 17.512], [1.188, 8.537, 21.254], [1.187, 4.758, 19.864], [9.895, 9.732, 14.243], [4.688, 10.006, 19.859], [8.188, 3.282, 21.248], [1.207, 2.729, 13.752], [8.189, 4.756, 19.862], [6.132, 7.237, 13.895], [8.095, 7.303, 17.434], [2.94, 1.99, 21.618], [2.943, 7.241, 21.626], [9.938, 6.32, 17.988], [6.438, 5.87, 20.153], [6.174, 2.79, 16.497], [9.883, 10.212, 16.18], [3.154, 9.062, 14.564], [4.686, 4.758, 19.862], [6.435, 7.242, 21.621], [6.437, 1.99, 21.616], [0.924, 8.744, 16.28], [1.214, 0.812, 16.056], [4.684, 7.282, 19.666], [6.471, 0.836, 18.11], [4.686, 2.032, 19.662], [9.935, 1.989, 21.621], [1.188, 10.007, 19.861], [2.938, 0.621, 20.147], [1.185, 7.284, 19.672], [3.395, 4.111, 14.228], [8.033, 1.994, 17.466], [8.19, 8.534, 21.252], [7.977, 6.308, 13.82], [2.937, 9.683, 21.674], [1.185, 2.034, 19.664], [4.687, 3.282, 21.248], [9.94, 9.681, 21.677], [9.936, 7.239, 21.63], [1.225, 7.16, 17.512], [9.938, 5.872, 20.156], [1.378, 2.131, 17.546], [1.186, 3.285, 21.25], [6.44, 0.619, 20.146], [2.937, 5.873, 20.154], [7.107, 2.75, 14.658], [9.025, 9.005, 17.446], [4.486, 0.418, 16.012], [8.192, 0.796, 15.89], [2.814, 4.757, 16.157], [4.824, 7.128, 17.437], [4.775, 1.732, 17.464], [6.437, 4.431, 21.676], [6.144, 8.322, 16.65], [6.47, 6.105, 18.069], [0.936, 3.697, 16.388], [2.812, 5.855, 17.976], [9.938, 4.43, 21.678], [2.745, 9.912, 16.313], [2.936, 4.431, 21.678], [2.89, 0.737, 18.048], [3.262, 3.13, 17.267], [8.578, 0.388, 13.192], [9.693, 5.168, 13.765], [1.225, 7.868, 14.052], [8.485, 6.904, 15.548], [6.756, 4.624, 13.944], [4.987, 8.742, 11.618], [5.607, 9.466, 14.485], [4.868, 5.726, 13.74]]}, "notes_on_the_results": {"known_limit": "Where our DFT code holds a lanthanide's 4f shell in the core, it uses pslibrary's PAW files with an added f projector. That projector was set by agreement with VASP, so a repeat in VASP isn't wholly independent. "}, "run_times": ["melt and quench of 2 cells with the learned potential PET-MAD, 64 runs (154 atoms): 2,997 to 4,966 s each on 4 vCPUs (AMD EPYC, Intel Xeon).", "r²SCAN relaxation in our DFT code, 128 runs (154 atoms): 98 to 805 s each on 16 vCPUs (AMD EPYC, Intel Xeon).", "HSE06 single point in our DFT code, 4 runs (154 atoms): 372 to 585 s each on 16 vCPUs (AMD EPYC)."]}